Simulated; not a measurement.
{"formula": "ScZrFeCo", "space_group": "P4mm", "property": "Bader charges", "method": {"name": "r²SCAN, with Bader's analysis of the density", "program": "our DFT code", "known_error": "In our tests on over 100 crystals, our DFT code's and VASP's mean charges of an element differed by 0.01 e in the median, and by about 0.3 e at most, in perchlorates, where our DFT code's match a calculation with all the electrons."}, "notes": ["A Bader charge is not an oxidation state: in a salt it's usually smaller, and in an alloy it also counts how the atoms share the space.", "Our own script averages the atoms' charges, and gives any maximum of the density on a bond between two like atoms of a non-metal or metalloid to those atoms.", "Electrons between the atoms, as in an electride, count as an atom's unless the density has a maximum there.", "The remaining notes are on the crystal's structure and ground state.", "r²SCAN puts the magnetic metals Cr, Fe and Co too low in energy beside many of their compounds, so one that has been made can seem unstable, most of all where that element is among its competing phases.", "r²SCAN can give a metal moments that are too large, or that the real one lacks, and can choose the wrong order."], "structure": {"cell": {"a": 3.189, "c": 6.274}, "sites": [["Sc", "1a", 0, 0, 0], ["Zr", "1a", 0, 0, 0.4937], ["Fe", "1b", 0.5, 0.5, 0.2578], ["Co", "1b", 0.5, 0.5, 0.7426]], "relaxed_in": "r²SCAN", "starting_structure": "a calculated one from the Alexandria database"}, "values": {"mean_charges_e": {"Sc": 1.43, "Zr": 1.25, "Fe": -1.33, "Co": -1.35}, "mean_basin_volumes_Å3": {"Sc": 11.0, "Zr": 14.2, "Fe": 19.1, "Co": 19.5}}, "ground_state": {"method": "r²SCAN", "program": "our DFT code", "energy_above_hull_meV_per_atom": 104, "magnetic_order": "ferrimagnetic"}, "run_times": {"this_property": ["Our DFT code, r²SCAN single point with Bader charges (4 atoms, 3,456 k-points, spin-polarised): 3.2 min on 4 vCPUs (AMD EPYC)."]}}